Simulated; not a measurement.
{"formula": "NbPt3", "space_group": "P2_1/m", "property": "core-level shift in X-ray photoemission", "of": {"line": "Pt 4f", "reference": "platinum, in space group 225"}, "method": {"name": "r²SCAN without spin–orbit coupling, with a core electron lifted to the Fermi level on one atom in a supercell of 64 atoms, and the valence electrons relaxed (ΔSCF). Our own script subtracts the reference crystal's result", "program": "VASP 6.6.1", "known_error": "In our tests on 43 lines of metals it missed the measured shifts by 0.3 eV on average, and Pd's and Pt's in intermetallics were about 0.6 too high."}, "notes": ["The sites of Pt are numbered as the structure lists them, and a value without a site is the mean over its atoms.", "A positive shift is a higher binding energy than the reference's. The initial-state part is from the level's depth in the ground state, and the screening part is positive where the hole is screened less well than in the reference. Satellites, vibrations and surfaces are left out.", "The level's depth is from the crystal's own cell, and the screening part from two runs of the supercell with the same settings, with the hole and without. There the hole's atom is a species of its own, and the others may have softer PAW files.", "The reference was calculated at its measured structure."], "structure": {"cell": {"a": 4.897, "b": 5.568, "c": 9.343, "beta": 100.69}, "sites": [["Nb", "2e", 0.1199, 0.25, 0.3779], ["Nb", "2e", 0.287, 0.25, 0.8725], ["Pt", "2e", 0.7076, 0.25, 0.1283], ["Pt", "2e", 0.8919, 0.25, 0.6246], ["Pt", "4f", 0.2085, 0.0015, 0.1226], ["Pt", "4f", 0.381, 0.501, 0.6259]], "relaxed_in": "r²SCAN", "starting_structure": "a calculated one from the Materials Project"}, "values": {"binding_energy_from_the_fermi_level_eV": 71.79, "binding_energy_shift_eV": 0.72, "initial_state_part_eV": 0.27, "screening_part_eV": 0.45, "binding_energy_from_the_fermi_level_by_site_eV": {"Pt1": 71.63, "Pt2": 71.74, "Pt3": 71.81, "Pt4": 71.88}, "binding_energy_shift_by_site_eV": {"Pt1": 0.56, "Pt2": 0.67, "Pt3": 0.74, "Pt4": 0.81}, "initial_state_part_by_site_eV": {"Pt1": 0.08, "Pt2": 0.2, "Pt3": 0.27, "Pt4": 0.39}, "screening_part_by_site_eV": {"Pt1": 0.48, "Pt2": 0.47, "Pt3": 0.46, "Pt4": 0.42}, "counted_from": "the Fermi level", "reference_counted_from": "the Fermi level"}, "ground_state": {"method": "r²SCAN", "program": "our DFT code", "energy_above_hull_meV_per_atom": 0, "magnetic_order": "none"}, "run_times": {"this_property": ["VASP, r²SCAN ground state with its core levels, 2 runs: 17 s (1 atom, 24×24×24 k-mesh) and 12 min (16 atoms, 405 k-points) on 16 vCPUs (AMD EPYC).", "VASP, r²SCAN ΔSCF core-level binding energy from a ground state and a core-hole run, 5 runs: from 4.8 min (27 atoms, 4×4×4 k-mesh) to 46 min (64 atoms, 3×3×3 k-mesh) on 16 vCPUs, summing to 2.6 h.", "Together these used 44 vCPU-hours.", "Its runs, timed or not, include those on its reference."]}}